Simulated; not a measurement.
{"formula": "I2BrCl", "space_group": "Cmc2_1", "property": "effective masses", "method": {"name": "r²SCAN+rVV10 without spin–orbit coupling or phonons, as the bare bands' conductivity masses, averaged over each edge's carriers at 300 K", "program": "The DFT code and BoltzTraP2 26.3.1", "known_error": "In our tests against HSE06 with spin–orbit coupling, r²SCAN's mean masses were 8% off for the electrons of 12 semiconductors and 13% off for the holes of nine, which were mostly too light."}, "notes": ["A carrier's mass is the harmonic mean over directions.", "The distance to the next band is the least at one k-point, among the states within 0.1 eV of the edge.", "Spin–orbit coupling on its heavy atoms can change the masses markedly.", "Coordinates of k are in the reciprocal axes of the conventional cell.", "The remaining notes are on the crystal's structure and ground state.", "The gap of a halide in r²SCAN+rVV10 is typically 25 to 35% too narrow, by our tests.", "With spin–orbit coupling a gap in r²SCAN+rVV10 is usually too narrow, so it needn't be nearer the real one than the gap without."], "caution": "The crystal's structure or ground state is in some doubt; see the notes after the results.", "structure": {"cell": {"a": 7.145, "b": 8.665, "c": 9.933}, "sites": [["I", "4a", 0, 0.1913, 0], ["I", "4a", 0, 0.1631, 0.2897], ["Br", "4a", 0, 0.1612, 0.7255], ["Cl", "4a", 0, 0.4334, 0.3467]], "relaxed_in": "r²SCAN+rVV10", "starting_structure": "a calculated one, made by putting other elements into a structure from the Materials Project or the Crystallography Open Database and relaxing it with the learned potential PET-OMat"}, "values": {"electron_mass_mₑ": 1.2, "electron_masses_by_direction_mₑ": {"along c": 0.46, "along b": 3.5, "along a": 11}, "electron_density_of_states_mass_mₑ": 5.3, "effective_density_of_conduction_states_at_300_K_per_cm3": 3e+20, "conduction_bottom_at": "near k = (0.04, 0.29, 0.39)", "distance_to_the_next_conduction_band_eV": 0.0, "hole_mass_mₑ": 2.9, "hole_masses_by_direction_mₑ": {"along b": 1.5, "along a": 4.9, "along c": 6.4}, "hole_density_of_states_mass_mₑ": 6.1, "effective_density_of_valence_states_at_300_K_per_cm3": 3.8e+20, "valence_top_at": "near k = (0, 1, 0.45)", "distance_to_the_next_valence_band_eV": 0.0}, "ground_state": {"method": "r²SCAN+rVV10", "program": "dft", "energy_above_hull_meV_per_atom": 38, "magnetic_order": "none"}, "notes_on_the_results": {"notes": ["The valence band comes within 0.02 eV of its top at a point near k = (0.83, 0, 0) too.", "Two bands meet at the valence top, to within 5 meV.", "The remaining notes are on the crystal's structure and ground state.", "The crystal's relaxation moved far from the starting structure."]}, "run_times": {"this_property": ["r²SCAN+rVV10 single point with band energies, 2 runs (8 atoms, 32 k-points): 10 s (bands at 2 k-points) and 18 s (bands at 42 k-points) on 4 vCPUs (Intel Xeon).", "r²SCAN+rVV10 single point with band energies, 5 runs (8 atoms, 32 k-points): from 10 s (bands at 258 k-points) to 16 s (bands at 320 k-points) on 16 vCPUs, summing to 66 s.", "BoltzTraP2, band interpolation and Boltzmann transport (8 atoms, 9 bands, 763 irreducible k-points): 18 s on 4 vCPUs (AMD EPYC).", "Together these used 21 vCPU-minutes."]}}